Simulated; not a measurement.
{"formula": "Y4GaSi3", "space_group": "Pmm2", "property": "magnetic ground state among collinear orders", "method": {"name": "r²SCAN", "program": "dft", "known_error": "On metals with no moment on V to Ni or in an f shell in our tests, it told rightly whether a magnet has a net moment or is an antiferromagnet in 4 of 7, gave moments to 7 of 18 that have no magnetic order, and made weak magnets' moments several times too large. Its competing phases and elements may have used one too. Put on one zero, their energies agreed within 0.13 meV per atom in nine of ten, but about one magnetic run in fifty ended in another state."}, "notes": ["The moments are spins alone, and a site's is that within a sphere whose radius is about 0.4 of its atom's shortest bond.", "A label such as Y1 counts that element's sites, in the structure's order.", "The polarisation is averaged over about 0.1 eV."], "caution": "Some of these results are doubtful; see the notes after them.", "structure": {"cell": {"a": 3.892, "b": 4.291, "c": 10.659}, "sites": [["Y", "1a", 0, 0, 0], ["Y", "1b", 0, 0.5, 0.4951], ["Y", "1c", 0.5, 0, 0.2781], ["Y", "1d", 0.5, 0.5, 0.7798], ["Ga", "1a", 0, 0, 0.7125], ["Si", "1b", 0, 0.5, 0.2139], ["Si", "1c", 0.5, 0, 0.5617], ["Si", "1d", 0.5, 0.5, 0.0648]], "relaxed_in": "r²SCAN", "starting_structure": "a calculated one from the Alexandria database"}, "values": {"magnetic_order": "ferrimagnetic", "kind_of_order_is_decided_in_this_method": false, "net_moment_μB_per_formula_unit": 0.1, "magnetisation_T": 0.006, "site_moments_μB": {"Y1": 0.07, "Y2": -0.05, "Y3": -0.05, "Y4": 0.07}, "spin_polarisation_at_fermi_level_percent": 4, "list_of_orders": [{"order": "parallel spins", "energy_meV_per_magnetic_atom": 0}, {"order": "no moments", "energy_meV_per_magnetic_atom": 1.9}]}, "ground_state": {"method": "r²SCAN", "program": "dft", "energy_above_hull_meV_per_atom": 4}, "notes_on_the_results": {"notes": ["By their coarse meshes of k-points, the list's energies can be several meV off.", "The magnetic order is undecided, since the lowest states are too close to rank with confidence. The values are for one of them. Spins are opposed in all of the Y1–Y3 pairs at 3.55 Å and in all of the Y2–Y4 pairs at 3.60 Å. DFT often gives a metal weak moments that the real one lacks, so this one's may not be real.", "This is the lowest state found from seven collinear starts. The list's distances and energies, per Y, are from rougher runs with fewer k-points, on the structure relaxed from parallel spins. With the two compared states relaxed and with the full k-points, the best other state whose large spins aren't parallel lies 2.4 meV per Y higher."]}}